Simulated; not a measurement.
{"formula": "Zn2SiO4", "space_group": "I-42d", "property": "point defect", "of": {"defect": "Cl on O's site"}, "method": {"name": "r²SCAN supercell at one k-point, searched from several starting structures in PBEsol, relaxed in VASP, given its energies by single points in our DFT code, corrected for its size, and set against HSE06's band edges", "program": "VASP 6.6.1 for the supercells' structures, with our DFT code for their energies, our DFT code for the band edges and the permittivity, and pydefect 0.10.1 for the correction", "known_error": "Twenty donors' levels were 0.15 eV from measured ones on average, but the seven deeper than 0.1 eV were 0.4 off and the worst 1.4; formation energies were 0.5 eV off for Schottky and Frenkel pairs, nearly all in halides, and a like calculation of neutral oxygen vacancies was 0.8 eV off. All those tests but the oxygen vacancies' had VASP's energies for the supercells, and not our DFT code's. The cells weren't relaxed again in our DFT code, which would usually change the energies only slightly."}, "notes": ["Charges from +1 to −1 were calculated, in a supercell of 56 atoms whose images lie 9.5 Å apart. There, at one mean-value k-point, away from Γ, VASP relaxed nine defect structures with PBEsol, and then, with r²SCAN, the best at each charge that the defect held. A relaxation stops, often at its first step in the second functional, once it is predicted to gain under 4 meV more in the first or 8 meV in the second, and that gain is counted. One that runs out of steps may have up to 50 meV left. The size correction (after Kumagai and Oba) uses a static permittivity of 8.8 to 9.0 by axis.", "The remaining notes are on the crystal's structure and ground state.", "The measured crystal that matches it was made under high pressure, and may be only metastable at normal pressure.", "A real form can lie above another if it is made at high pressure or temperature. DFT can also misrank two forms, as r²SCAN puts rutile above anatase, and hcp Co above bcc.", "The gap in r²SCAN is typically 20 to 30% too narrow, by our tests."], "caution": "Some of these results are doubtful; see the notes after them.", "values": {"host_band_gap_eV": 4.74, "stable_charges": [1, 0], "transition_levels": [{"charges": "+1/0", "above_valence_band_eV": 4.67, "below_conduction_band_eV": 0.06, "kind": "shallow donor"}], "formation_energy_with_fermi_level_at_valence_band_top_eV": {"+1": -1.35, "0": 3.32}, "formation_energy_with_fermi_level_in_mid_gap_eV": 1.01, "growth_for_these_energies": {"favours_the_defect": "most", "chemical_potentials_from_elements_at_0_K_eV": {"Cl": -2.07, "O": -3.33}, "in_equilibrium_with": ["elemental Zn", "solid SiO₂ from the Materials Project", "solid ZnCl₂ from the Materials Project"]}}, "structure": {"cell": {"a": 7.013, "c": 6.441}, "sites": [["Zn", "8d", 0.3438, 0.25, 0.125], ["Si", "4a", 0, 0, 0], ["O", "16e", 0.0151, 0.693, 0.3921]], "relaxed_in": "r²SCAN", "starting_structure": "a measured one from the Crystallography Open Database"}, "ground_state": {"method": "r²SCAN", "program": "our DFT code", "energy_above_hull_meV_per_atom": 16, "magnetic_order": "none"}, "notes_on_the_results": {"notes": ["Aligned by the mean electrostatic potential, HSE06's valence-band top lies 0.94 eV below r²SCAN's, and its conduction-band bottom 0.39 eV above r²SCAN's, whose gap is 3.41 eV with the supercell's settings. Unless it is said below, a deep level stays put while those edges move, so its depth changes by that edge's shift.", "The formation energies and levels are from single points in our DFT code with r²SCAN, at the same k-point, on the structures that VASP relaxed: the perfect cell's and the defect's at charges of +1 and −1. The elements' energies are our DFT code's too, as the chemical potentials are. The structures, the spins, the orbitals that decide which states count and the band masses are VASP's. So are r²SCAN's own gap and band edges above.", "The level (+1/0) is shallow: no deeper state of its electron was found by a search that began in PBEsol, and a hydrogen-like model with a calculated band mass of 0.36 free-electron masses binds it by roughly 0.061 eV.", "At a charge of +1, it has 1 Si at 2.13 Å and 2 Zn at 2.36 to 2.39 Å, where O had 1 Si at 1.64 Å and 2 Zn at 1.96 Å.", "At a charge of −1 the extra electrons spread widely from each of the search's usual starting structures that settled in PBEsol, whose conduction band lies too low. So four distorted starting structures were relaxed again at a k-point where that band lies 1.07 eV higher. The lowest structure that kept those electrons localised was relaxed in r²SCAN at the usual k-point, and kept them there too.", "With the Fermi level at the valence-band top, the formation energy is 8.91 eV at a charge of −1. By these runs that charge is never stable, and in a larger cell the defect may not keep it.", "Cl₂ and O₂ are taken as no richer than at 1000 K and 1 bar, and all else is at 0 K. With the Fermi level less than 1.35 eV above the valence-band top its energy is below zero, so it would form until it had pushed the Fermi level back.", "Only the nearest neighbours are listed, so longer bonds may be left out. HSE06 often makes so wide a gap too narrow, by a few tenths of an eV or, in the widest, by over 2 eV, so levels may lie further from one edge or both than is given, and one just inside the true gap may be missed. The edges' error also passes into the formation energies of charged states, and of those with a shallow or localised carrier.", "The remaining notes are on the crystal's structure and ground state.", "The crystal lies 16 meV per atom above another structure of this formula, a measured one (COD 9007627) in space group R-3."]}, "run_times": {"this_property": ["Our DFT code, r²SCAN single point, 4 runs: from 8 s (14 atoms, 4×4×4 k-mesh) to 15 s (56 atoms, 1 k-point, charged cell) on 4 vCPUs, summing to 47 s.", "Our DFT code, HSE06 single point with band energies (14 atoms, 32 k-points, bands at 1 k-point): 18 s on 16 vCPUs (AMD EPYC).", "Our DFT code, r²SCAN single point with band energies (14 atoms, 5×5×5 k-mesh, bands at 4 k-points): 11 s on 4 vCPUs (AMD EPYC).", "Our DFT code, r²SCAN DFPT Γ-point phonons, permittivity and Born charges with their ground state (14 atoms, 4×4×4 k-mesh, further k-points of its own for the field's response): 22 s on 16 vCPUs (AMD EPYC).", "pydefect, finite-size charge corrections, 9 runs: 2 to 3 s each on 4 vCPUs, summing to 23 s.", "Its runs, timed or not, include those on the perfect crystal, and any on an element, but not those behind its hull of competing phases."]}}